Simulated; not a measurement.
{"formula": "LiTlScBr5", "space_group": "C2/c", "property": "orbital make-up of the electronic states", "method": {"name": "r²SCAN+rVV10, with Löwdin's projections of the states", "program": "our DFT code", "known_error": "In our tests on 61 crystals, our DFT code and VASP agreed within 0.05 eV on a centre and 1 point on a share nine times in ten, but another choice of orbitals often changes a share by 10 to 60% of itself, and typically moves a centre by 0.1 eV, or by 0.3 for an early metal's d and 0.7 for a metal's p."}, "notes": ["Our DFT code projects the states on free atoms' orbitals, made orthogonal by Löwdin's method, and our own script averages over energy, so counts and shares are approximate.", "A shell's centre is the mean energy of the middle 80% of its filled states, over all its element's atoms, and its marks are the means around their 10% and 90% points. Its count includes its share of the bonds, so a formally empty shell has one too.", "Energies are from the valence-band top, and states are counted down to −17 eV. A shell may have gaps between its marks, so its centre is a mean and needn't be a level. Weight in a distant band can pull a mark far out, and the centre too.", "The shares of the highest filled and the lowest empty state are means over any states that are degenerate with them. Those within 0.3 eV can differ, since a flatter band nearby can outweigh that state.", "The rest of the states lies in shells that aren't named, such as most elements' outer s, or in no orbital, as between the atoms. Most metals' empty p shells aren't projected on, so their neighbours' counts and shares take in part of that weight.", "The d shell of Sc is wide enough to take in part of the neighbours' states, so its weight in the filled states can be too high.", "These states are calculated without spin–orbit coupling, which would split Br 4p and Tl 6p.", "The remaining notes are on the crystal's structure and ground state.", "The gap of a halide in r²SCAN+rVV10 is typically 25 to 35% too narrow, by our tests."], "structure": {"cell": {"a": 8.677, "b": 12.059, "c": 9.827, "beta": 109.5}, "sites": [["Li", "4e", 0, 0.3163, 0.25], ["Tl", "4e", 0, 0.6407, 0.25], ["Sc", "4a", 0, 0, 0], ["Br", "4e", 0, 0.9176, 0.25], ["Br", "8f", 0.1146, 0.1952, 0.1051], ["Br", "8f", 0.1962, 0.43, 0.4537]], "relaxed_in": "r²SCAN+rVV10", "starting_structure": "a calculated one from the Alexandria database"}, "values": {"filled_shells": {"Tl 6s": {"electrons_per_atom": 2.0, "centre_eV": -3.28, "lower_mark_eV": -4.4, "upper_mark_eV": -0.3}, "Tl 6p": {"electrons_per_atom": 0.8, "centre_eV": null, "lower_mark_eV": null, "upper_mark_eV": -1.0}, "Sc 3d": {"electrons_per_atom": 1.5, "centre_eV": null, "lower_mark_eV": null, "upper_mark_eV": -1.1}, "Br 4p": {"electrons_per_atom": 5.5, "centre_eV": -1.73, "lower_mark_eV": -3.2, "upper_mark_eV": -0.7}}, "shares_within_0.3_eV_of_the_valence_band_top_percent": {"Br 4p": 75, "Tl 6s": 23, "Sc 3d": 1, "Tl 6p": 1, "the rest": 1}, "shares_within_0.3_eV_of_the_conduction_band_bottom_percent": {"Sc 3d": 88, "Br 4p": 7, "Tl 6p": 2, "the rest": 3}, "shares_of_the_highest_filled_state_percent": {"Br 4p": 73, "Tl 6s": 26, "the rest": 1}, "shares_of_the_lowest_empty_state_percent": {"Sc 3d": 92, "Br 4p": 6, "the rest": 3}}, "ground_state": {"method": "r²SCAN+rVV10", "program": "our DFT code", "energy_above_hull_meV_per_atom": 43, "magnetic_order": "none"}, "notes_on_the_results": {"notes": ["Part of Tl 6p lies far down, among the s bands, which pull its lower mark down to −14.0 eV, and can pull its centre too, which comes out at −4.08 eV, so neither is given as a value.", "Part of Sc 3d lies far down, among the s bands, which pull its lower mark down to −9.2 eV, and can pull its centre too, which comes out at −2.47 eV, so neither is given as a value."]}, "run_times": {"this_property": ["Our DFT code, r²SCAN+rVV10 single point with density of states (16 atoms, 48 k-points, 384-point k-mesh for the density of states): 44 s on 16 vCPUs (Intel Xeon)."]}}